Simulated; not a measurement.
{"formula": "AgCl", "space_group": "Fm-3m", "property": "a first look at the mean thermal expansion and, from orthorhombic up, each axis's", "method": {"name": "quasi-harmonic phonons in a learned potential, starting from the crystal as relaxed in r²SCAN", "program": "the learned potential PET-OMAD", "settings": {"potential": "PET-OMAD"}, "run_in": "PET-OMAD", "by_quantity": ["bulk modulus: PET-OMAD, Reuss's bound at 300 K, on a structure that the potential relaxed and DFT didn't", "Grüneisen parameter, linear thermal expansion: PET-OMAD, quasi-harmonic to first order, on a structure that the potential relaxed and DFT didn't, at 300 K", "heat capacity: PET-OMAD, quasi-harmonic to first order, at constant pressure, on a structure that the potential relaxed and DFT didn't, at 300 K"], "in_general": "The potential, not DFT, relaxes the crystal, whose phonons are calculated with it pulled and pushed. Grüneisen's relation gives the expansion, at the volume of 0 K. A potential's phonons can change erratically with strain. Which axis expands most is often wrong. The potential gives the forces and stresses. Our own scripts relax the crystal and take its compliance and force constants by finite differences, phonopy interpolates those, and the scripts sum over the modes.", "caveats": ["This first-order formula was chosen here over the full quasi-harmonic one because it matched measured expansions better, and this crystal may have been among those compared."]}, "values": {"mean_linear_thermal_expansion_at_300_K_by_a_learned_potential_in_10⁻⁶/K": 23.7, "mean_linear_thermal_expansion_from_300_to_1000_K_by_a_learned_potential_in_10⁻⁶/K": null, "mean_Grüneisen_parameter_at_300_K_by_a_learned_potential": 1.92, "thermal_pressure_coefficient_at_300_K_by_a_learned_potential_in_MPa/K": 3.82, "Reuss_bulk_modulus_at_300_K_by_a_learned_potential_in_GPa": "50.6 (and 54.8 at 0 K without vibrations)", "heat_capacity_at_constant_pressure_at_300_K_by_a_learned_potential_in_J/(K·mol_of_atoms)": 25.4, "thermal_expansion_along_a_at_300_K_by_a_learned_potential_in_10⁻⁶/K": 23.7, "thermal_expansion_along_b_at_300_K_by_a_learned_potential_in_10⁻⁶/K": 23.7, "thermal_expansion_along_c_at_300_K_by_a_learned_potential_in_10⁻⁶/K": 23.7}, "structure": {"cell": {"a": 5.545}, "sites": [["Ag", "4a", 0, 0, 0], ["Cl", "4b", 0.5, 0.5, 0.5]], "relaxed_in": "r²SCAN", "starting_structure": "a measured one from the Crystallography Open Database"}, "notes_on_the_results": {"notes": ["Thermal expansion, quasi-harmonic to first order, in the learned potential PET-OMAD, which learned PBEsol. The potential itself relaxed the crystal, to 20.16 Å³ per atom, and every value here is for that structure, which DFT didn't relax. The phonons are on a dense mesh, with the crystal pulled and pushed a little. It leaves out electrons, spins, defects, melting and other changes of phase, and any anharmonicity beyond the modes' shift with strain.", "At 300 K the mean linear coefficient is 23.7 × 10⁻⁶/K. The mean coefficient is 18.9 at 100 K, 22.8 at 200 K, 24.0 at 400 K, 24.2 at 500 K and 24.3 at 700 K. By 1000 K its mean length has changed by over 1.7%, beyond which this first-order theory isn't trusted. At face value, and if the crystal stays solid, it gives an average of 24.2 from 300 to 1000 K, which isn't counted as a result. The modes and the stiffness are kept as at 0 K, so a real crystal's coefficient usually rises further when hot.", "At 300 K the coefficient is the mean Grüneisen parameter, 1.92, times the heat capacity, 1.99 J/(K cm³), over three times the bulk modulus, 53.6 GPa by Reuss's bound, all at the volume that zero-point motion gives at 0 K. The first two multiply to the thermal pressure coefficient, by which the pressure rises at fixed volume: 3.82 MPa/K.", "The lowest third of the modes, at 41 cm⁻¹ on average and with 82% of their kinetic energy on Ag, have a Grüneisen parameter of 0.04, and add 0.2 × 10⁻⁶/K to the mean coefficient. For the middle third (89 cm⁻¹, 57% on Ag) those are 3.18 and 13.2, and for the highest (162 cm⁻¹, 89% on Cl) 2.57 and 10.3.", "Zero-point motion changes the static crystal's volume by +0.65%, and warming to 300 K by a further +1.63%. That takes the bulk modulus from the static crystal's 54.8 GPa to 50.6. The heat capacity at 300 K is 24.4 J/(K·mol of atoms) at constant volume, and 25.4 at constant pressure."]}, "run_times": {"this_calculation": ["The learned potential PET-OMAD, relaxation (2 atoms): 12 s on 4 vCPUs (AMD EPYC).", "The learned potential PET-OMAD, relaxation, and quasi-harmonic phonons in supercells (2-atom unit cell): 21 s on 4 vCPUs (AMD EPYC).", "Together these used 2.2 vCPU-minutes."]}}